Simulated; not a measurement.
{"formula": "SrHfO3", "space_group": "Cmcm", "property": "pair of antisites", "of": {"defect": "Hf and Sr on each other's sites", "charge": 0}, "method": {"name": "r²SCAN supercell, relaxed in a fixed cell", "program": "dft", "known_error": "It wasn't checked against measurement; in seven tests a larger cell changed it by up to 0.34 eV, and may change it by more where the two atoms aren't neighbours or leave their sites."}, "notes": ["Only the neutral defect was calculated, though in a crystal with a gap a charged one may cost less.", "An element's sites are numbered in the order in which the structure lists them.", "The values leave out spin–orbit coupling.", "The remaining notes are on the crystal's structure and ground state.", "The gap in r²SCAN is typically 20 to 30% too narrow, by our tests."], "values": {"energy_to_exchange_two_nearby_atoms_eV": null}, "structure": {"cell": {"a": 8.13, "b": 8.225, "c": 8.183}, "sites": [["Sr", "4c", 0, 0.0065, 0.25], ["Sr", "4c", 0, 0.51, 0.25], ["Hf", "8d", 0.25, 0.25, 0], ["O", "8e", 0.2143, 0, 0], ["O", "8f", 0, 0.2832, 0.0434], ["O", "8g", 0.2053, 0.746, 0.25]], "relaxed_in": "r²SCAN", "starting_structure": "a calculated one from the Materials Project"}, "ground_state": {"method": "r²SCAN", "program": "dft", "energy_above_hull_meV_per_atom": 0, "magnetic_order": "none"}, "notes_on_the_results": {"notes": ["Its energy isn't settled. The crystal itself has a lower form, into which the defect lets it relax. With both atoms back on their own sites, the supercell of 80 atoms relaxes to 4 meV per atom under the crystal, or 0.33 eV in all. There O has moved furthest, by 0.32 Å, and to within 0.1 Å the space group is P2_1/m. In a supercell of 80 atoms that repeats every 11.5 Å, the calculation gave 4.61 eV for the exchange of Hf–Sr1 (3.51 Å). The swap is set against the supercell relaxed without it, which lies 0.33 eV under the undistorted crystal. A lone swap's energy in this crystal may be very different, so nothing here counts as a value. A learned potential (PET-OMat) gave DFT its first guess."]}, "run_times": {"this_property": ["The learned potential PET-OMat, relaxations of a supercell with an antisite pair (80 atoms, 4 defect positions): 99 s on 16 vCPUs (AMD EPYC).", "r²SCAN relaxation in a fixed cell, 8 runs (80 atoms, 2×2×2 k-mesh): from 56 s (5 steps) to 1.9 min (7 steps) on 16 vCPUs (AMD EPYC), summing to 11 min.", "r²SCAN single point, 21 runs (80 atoms): from 56 s to 1.9 min (both of those: 2×2×2 k-mesh, spin-polarised) on 16 vCPUs (AMD EPYC), summing to 25 min.", "r²SCAN single point (20 atoms, 64 k-points): 19 s on 4 vCPUs (AMD EPYC).", "Together these used 10 vCPU-hours.", "Its runs, timed or not, include those on the perfect crystal."]}}